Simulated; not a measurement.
{"formula": "C4H7NO4", "space_group": "C2/c", "property": "spin–orbit splittings at the band edges", "method": {"name": "r²SCAN with spin–orbit coupling", "program": "dft", "known_error": "In our tests on 11 semiconductors with no atom heavier than tellurium, r²SCAN's split-off energies were typically 5% under the measured ones (in Carrier and Wei, arXiv:cond-mat/0403409), while its gaps are usually too narrow, and its spin splittings have had only one test against measurement (Sakano et al., arXiv:1205.3005)."}, "notes": ["The bands, and so the gap, were made self-consistent with spin–orbit coupling, with no atom moved.", "The crystal has an inversion, which with time reversal keeps every level twofold, so no band's spins are split.", "The remaining notes are on the crystal's structure and ground state.", "In a crystal of molecules, the gap in r²SCAN+rVV10 was typically 35 to 45% narrower than by G₀W₀ in our tests."], "structure": {"cell": {"a": 17.566, "b": 7.167, "c": 9.031, "beta": 116.58}, "sites": [["C", "8f", 0.0061, 0.2518, 0.4922], ["C", "8f", 0.0975, 0.249, 0.5216], ["C", "8f", 0.1537, 0.1327, 0.6718], ["C", "8f", 0.2447, 0.1171, 0.6923], ["H", "8f", 0.0995, 0.1907, 0.4118], ["H", "8f", 0.0932, 0.207, 0.8164], ["H", "8f", 0.1068, 0.3387, 0.154], ["H", "8f", 0.1211, 0.3919, 0.5306], ["H", "8f", 0.1283, -0.0089, 0.654], ["H", "8f", 0.1804, 0.3372, 0.8567], ["H", "8f", 0.1894, 0.1165, 0.9249], ["O", "8f", 0.0178, 0.1692, 0.9172], ["O", "8f", 0.0448, 0.3475, 0.1386], ["O", "8f", 0.1965, 0.3233, 0.1742], ["O", "8f", 0.2454, 0.4577, 0.4234], ["N", "8f", 0.1538, 0.2048, 0.8262]], "relaxed_in": "r²SCAN+rVV10", "starting_structure": "a measured one from the Crystallography Open Database"}, "values": {"r²SCAN_gap_without_the_coupling_eV": 5.13, "r²SCAN_gap_with_the_coupling_eV": 5.13, "valence_top_at": "Γ", "conduction_bottom_at": "Γ", "valence_spin_splitting_meV": 0, "valence_spin_splitting_coefficient_α_eV_Å": 0, "conduction_spin_splitting_meV": 0, "conduction_spin_splitting_coefficient_α_eV_Å": 0}, "ground_state": {"method": "r²SCAN+rVV10", "program": "dft", "energy_above_hull_meV_per_atom": 108, "magnetic_order": "none"}, "notes_on_the_results": {"notes": ["Without the coupling, neither edge is a threefold level that lies clear of the other bands, so no split-off energy is given."]}, "run_times": {"this_property": ["r²SCAN single point, 2 runs (64 atoms): 19 s (100 k-points) and 22 s (24 k-points) on 16 vCPUs (Intel Xeon).", "r²SCAN single point with band energies, 2 runs (64 atoms, 24 k-points): 11 s (bands at 11 k-points) and 22 s (bands at 66 k-points) on 16 vCPUs (Intel Xeon).", "r²SCAN+SOC single point with band energies (64 atoms, 24 k-points, with a search for the band edges over many further k-points): 23 s on 16 vCPUs (AMD EPYC).", "Together these used 26 vCPU-minutes."]}}